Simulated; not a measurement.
{"formula": "FeRh12B6", "space_group": "Im-3", "property": "plasma frequency and Fermi velocity", "method": {"name": "r²SCAN", "program": "The DFT code and BoltzTraP2 26.3.1", "known_error": "In our tests on 28 metals, its plasma frequencies missed the measured ones by 13% in the median and were mostly too high, most of all in the magnets Fe and FeSn, at 1.7 and 2.6 times the measured."}, "notes": ["BoltzTraP2 interpolated the bands from 347 irreducible k-points. The sums over the Fermi surface are at 300 K, without spin–orbit coupling. The plasma frequency is Drude's, unscreened. All electrons are taken to have one mean free path λ, which isn't calculated. Correlations that make electrons heavier are left out.", "These are the figures of the magnetic order that is given, and can change much with that order.", "The remaining notes are on the crystal's structure and ground state.", "r²SCAN puts the magnetic metals Cr, Fe and Co too low in energy beside many of their compounds, so one that has been made can seem unstable, most of all where that element is among its competing phases.", "r²SCAN can give a metal moments that are too large, or that the real one lacks, and can choose the wrong order."], "structure": {"cell": {"a": 7.575}, "sites": [["Fe", "2a", 0, 0, 0], ["Rh", "24g", 0, 0.1815, 0.3073], ["B", "12e", 0.1196, 0, 0.5]], "relaxed_in": "r²SCAN", "starting_structure": "a calculated one from the Alexandria database"}, "values": {"plasma_frequency_eV": 3.05, "rms_fermi_velocity_1e5_m_per_s": 3.02, "resistivity_times_mean_free_path_1e-16_ohm_m2": 17.8, "spin_polarisation_of_current_percent": 23}, "ground_state": {"method": "r²SCAN", "program": "dft", "energy_above_hull_meV_per_atom": 54, "magnetic_order": "ferromagnetic"}, "notes_on_the_results": {"notes": ["The mean plasma frequency is 2.39 eV for the majority spin and 1.89 eV for the minority spin, which add in squares. In these sums the two spins have 0.15 and 0.29 states per eV and atom, with root-mean-square velocities of 4.06 and 2.31 × 10⁵ m/s. With one relaxation time, the current's spin polarisation is 23%, in favour of the majority spin."]}, "run_times": {"this_property": ["r²SCAN single point with band energies, 7 runs (19 atoms, 8×8×8 k-mesh, spin-polarised): from 19 s (bands at 148 k-points) to 78 s (bands at 320 k-points) on 16 vCPUs, summing to 5.2 min.", "BoltzTraP2, band interpolation and Boltzmann transport, 4 runs (19 atoms, 22 bands): from 5 s (148 irreducible k-points) to 9 s (347 irreducible k-points) on 4 vCPUs (AMD EPYC), summing to 28 s.", "Together these used 84 vCPU-minutes."]}}